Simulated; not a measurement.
{"formula": "SrCaZnSi3", "space_group": "Fmmm", "property": "relaxed structure and formation energy", "method": {"name": "r²SCAN", "program": "dft", "known_error": "On alloys and other crystals with few anions or none in our tests, it missed measured formation enthalpies by 0.05 eV per atom and volumes by 1.5% on average. Its competing phases and elements may have used one too. Put on one zero, their energies agreed within 0.13 meV per atom in nine of ten, but about one magnetic run in fifty ended in another state."}, "notes": ["A learned potential took the relaxation's first steps, and DFT finished it. No distortion of lower symmetry was looked for, except any that an order of spins or orbitals brings, so the crystal may be unstable against one.", "The hull is built from a list of measured and predicted phases of these elements, in the same method. Most of those were relaxed by a learned potential and then loosely by DFT, which in a few left the potential's cell as it was.", "The states at the Fermi level are averaged over about 0.1 eV.", "A label such as Si1 counts that element's sites, in the structure's order."], "values": {"formation_energy_eV_per_atom": -0.492, "energy_above_hull_meV_per_atom": 10, "cohesive_energy_eV_per_atom": 3.72, "band_gap_eV": 0.0, "states_at_fermi_level_per_eV_per_atom": 0.38, "unenhanced_sommerfeld_coefficient_mJ_per_K2_per_mol_of_atoms": 0.89, "density_g_per_cm3": 3.5, "volume_Å3_per_atom": 21.94, "magnetic_order": "none", "dimensions_of_bonding": 3, "is_polar": false, "nearest_neighbours_Å": {"Si–Si": 2.33, "Zn–Si": 2.35, "Ca–Si": 3.21, "Sr–Zn": 3.28}, "neighbours": {"Sr": "4 Zn at 3.28 Å and 8 Si at 3.29 Å", "Ca": "10 Si (2 at 3.21, 4 at 3.23 and 4 at 3.31 Å) and 2 Zn at 3.31 Å", "Zn": "3 Si (2 at 2.35 and 1 at 2.42 Å), 4 Sr at 3.28 Å and 2 Ca at 3.31 Å", "Si1": "2 Si at 2.36 Å, 1 Zn at 2.42 Å, 2 Ca at 3.21 Å and 4 Sr at 3.29 Å", "Si2": "2 Si at 2.33 and 2.36 Å, 1 Zn at 2.35 Å, 4 Ca (2 at 3.23 and 2 at 3.31 Å) and 2 Sr at 3.29 Å"}, "lowest_mixture_of_other_formulas": [{"formula": "Ca2ZnSi3", "space_group": "Fmmm", "share_of_atoms": 0.5, "formation_energy_eV_per_atom": -0.498, "structure_is_by_analogy": true}, {"formula": "Sr2ZnSi3", "space_group": "Fmmm", "share_of_atoms": 0.5, "formation_energy_eV_per_atom": -0.507, "structure_is_from": "Alexandria"}], "energy_above_that_mixture_meV_per_atom": 10}, "structure": {"cell": {"a": 8.182, "b": 9.069, "c": 14.193}, "sites": [["Sr", "8f", 0.25, 0.25, 0.25], ["Ca", "8h", 0, 0.2433, 0], ["Zn", "8i", 0, 0, 0.3347], ["Si", "8i", 0, 0, 0.1644], ["Si", "16n", 0.249, 0, 0.4179]], "relaxed_in": "r²SCAN", "before_relaxation": {"source": "a calculated one, made by putting other elements into a structure from the Materials Project or the Crystallography Open Database and relaxing it with the learned potential PET-OMat", "space_group": "C2/m", "cell": {"a": 9.126, "b": 8.219, "c": 8.439, "beta": 122.54}, "sites": [["Sr", "4g", 0, 0.2491, 0], ["Ca", "4i", 0.2427, 0, 0.4985], ["Zn", "4i", 0.3398, 0, 0.1692], ["Si", "4i", 0.1579, 0, 0.8287], ["Si", "8j", 0.0937, 0.2506, 0.6638]]}}, "notes_on_the_results": {"notes": ["The crystal's relaxation began in space group C2/m with 12 atoms in the primitive cell, and ended within 0.03 Å of the higher symmetry of space group Fmmm.", "The formation energy is relative to fcc Sr (ferromagnetic in r²SCAN, unlike the real metal; the moments lower it by about 8 meV per atom), fcc Ca, hcp Zn and diamond Si.", "Another structure of this formula, one built by analogy with a form of SrCaCuSi₃, in space group Fmmm too, lies 4 meV per atom below the crystal, which counts as a tie, and has nearly the same volume.", "No moments survive from a start with parallel spins."]}, "run_times": {"relaxation_and_ground_state": ["The learned potential PET-MAD, first guess at the structure, which DFT may not use (12 atoms): 11 s on 4 vCPUs (Intel Xeon).", "r²SCAN single point, 2 runs (12 atoms): 15 s (147 k-points, light settings) and 23 s (36 k-points, spin-polarised) on 4 vCPUs (AMD EPYC).", "r²SCAN single point (12 atoms, 147 k-points, spin-polarised, light settings): 10 s on 16 vCPUs (AMD EPYC).", "r²SCAN relaxation, 2 runs (12 atoms): 17 s (360 k-points, 4 steps) and 29 s (144 k-points, 8 steps) on 16 vCPUs (AMD EPYC).", "r²SCAN single point with band energies (12 atoms, 175 k-points, bands at 257 k-points): 24 s on 16 vCPUs (AMD EPYC).", "Together these used 25 vCPU-minutes."]}}